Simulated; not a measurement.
{"formula": "BaFeP2O7", "space_group": "P2_1/c", "property": "relaxed structure and formation energy", "method": {"name": "r²SCAN+U (U = 2.5 eV on Fe)", "program": "dft", "known_error": "On oxides and halides with a U in our tests, it missed measured formation enthalpies by 0.03 eV per atom and volumes by 1% on average. Its competing phases and elements may have used any of our builds. Put on one zero, their energies agreed within 0.13 meV per atom in nine of ten, but about one magnetic run in fifty ended in another state."}, "notes": ["A learned potential took the relaxation's first steps, and DFT finished it. No distortion of lower symmetry was looked for, except any that an order of spins or orbitals brings, so the crystal may be unstable against one.", "The hull is built from a list of measured and predicted phases of these elements, in the same method. Most of those were relaxed by a learned potential and then loosely by DFT, which in a few left the potential's cell as it was.", "The energies of the metals with a U, and of O₂, F₂ and Cl₂, each have a shift that is fitted to measured formation enthalpies.", "A label such as P1 counts that element's sites, in the structure's order.", "The formation energy is relative to bcc Ba, Fe's fitted energy, black P (measured enthalpies usually start from red P or else from white P, which lies higher) and O₂'s fitted energy.", "Our list of phases has no other structure of this formula, so none was compared.", "In our tests on oxides, the gap in r²SCAN with a U missed measured ones by 0.5 eV on average, and was about as often too wide as too narrow.", "r²SCAN+U can choose the wrong magnetic order, or give one to a crystal that really has none."], "caution": "Some of these results are doubtful; see the notes after them.", "values": {"formation_energy_eV_per_atom": -2.688, "energy_above_hull_meV_per_atom": 0, "band_gap_eV": 3.46, "gap_is_direct": false, "least_direct_gap_eV": 3.48, "density_g_per_cm3": 4.03, "volume_Å3_per_atom": 13.76, "magnetic_order": "antiferromagnetic", "kind_of_order_is_decided_in_this_method": true, "net_moment_μB_per_formula_unit": 0.0, "dimensions_of_bonding": 3, "is_polar": false, "nearest_neighbours_Å": {"P–O": 1.51, "Fe–O": 2.0, "Ba–O": 2.65}, "neighbours": {"Ba": "9 O at 2.65 to 3.09 Å [1 more O at 3.63 Å]", "Fe": "5 O at 2.00 to 2.21 Å [distorted FeO₅ square pyramid]", "P1 and P2": "4 O at 1.51 to 1.61 Å", "O1, O6 and O7": "1 P at 1.52 to 1.53 Å, 1 Fe at 2.00 to 2.10 Å (P–O–Fe 128 to 147°) and 1 Ba at 2.77 to 2.89 Å", "O2 and O5": "1 P at 1.53 Å, 1 Fe at 2.14 to 2.21 Å (P–O–Fe 113 to 120°) and 2 Ba at 2.76 to 3.09 Å", "O3": "2 P at 1.61 Å (129° apart)", "O4": "1 P at 1.51 Å and 2 Ba at 2.65 and 2.67 Å"}, "shortest_distances_of_other_pairs_Å": {"Ba–P": 3.46, "Ba–Fe": 3.68}, "lowest_mixture_of_other_formulas": [{"formula": "Ba2P2O7", "space_group": "Pnma", "share_of_atoms": 0.5, "formation_energy_eV_per_atom": -3.112, "structure_is_from": "the Materials Project"}, {"formula": "Fe2P2O7", "space_group": "P2_1/c", "share_of_atoms": 0.5, "formation_energy_eV_per_atom": -2.231, "structure_is_from": "the Materials Project"}], "energy_above_that_mixture_meV_per_atom": -16}, "structure": {"cell": {"a": 5.584, "b": 8.425, "c": 13.915, "beta": 112.37}, "sites": [["Ba", "4e", 0.0625, 0.1409, 0.2827], ["Fe", "4e", 0.4227, 0.1576, 0.6081], ["P", "4e", 0.2029, 0.6898, 0.0154], ["P", "4e", 0.4161, 0.5488, 0.6594], ["O", "4e", 0.0643, 0.1667, 0.4817], ["O", "4e", 0.2116, 0.6722, 0.9077], ["O", "4e", 0.2835, 0.6279, 0.546], ["O", "4e", 0.2962, 0.0776, 0.8038], ["O", "4e", 0.2971, 0.6261, 0.7305], ["O", "4e", 0.3416, 0.1257, 0.1456], ["O", "4e", 0.406, 0.5869, 0.0973]], "relaxed_in": "r²SCAN+U (U = 2.5 eV on Fe)", "before_relaxation": {"source": "a guess, made by putting other elements into another crystal's structure, and relaxing or resizing it with learned potentials", "space_group": "P2_1/c", "cell": {"a": 5.596, "b": 8.561, "c": 14.187, "beta": 112.54}, "sites": [["Ba", "4e", 0.064, 0.1456, 0.2835], ["Fe", "4e", 0.4095, 0.1608, 0.604], ["P", "4e", 0.2106, 0.6911, 0.017], ["P", "4e", 0.4199, 0.5482, 0.6637], ["O", "4e", 0.062, 0.1677, 0.4862], ["O", "4e", 0.23, 0.6819, 0.9129], ["O", "4e", 0.2886, 0.6328, 0.5548], ["O", "4e", 0.2926, 0.0751, 0.8003], ["O", "4e", 0.3013, 0.6197, 0.7349], ["O", "4e", 0.3463, 0.1238, 0.1462], ["O", "4e", 0.4006, 0.582, 0.0959]]}}, "notes_on_the_results": {"notes": ["Through its 9 O, Ba shares faces with 2 Ba and 1 Fe, edges with 1 Fe and 1 P, and corners with 2 Fe and 7 P. Through its 5 O, Fe shares a face with 1 Ba, an edge with 1 Ba, and corners with 2 Ba and 5 P. Through its 4 O, P1 shares corners with 4 Ba, 3 Fe and 1 P (P–O–P 129°). Through its 4 O, P2 shares an edge with 1 Ba, and corners with 3 Ba, 2 Fe and 1 P (P–O–P 129°).", "The relaxed crystal is itself among the listed phases, one built by analogy with a form of SrFeP₂O₇.", "Occupations of the d shells' natural orbitals, out of 1 for each spin, with U = 2.5 eV on Fe: Fe, majority 1.00 × 3, 0.99 × 2 and minority 0.98, 0.12, 0.05, 0.04, 0.03.", "The electrons with a U may settle in several states, and this is the lowest that a search found in this cell.", "The band gap is indirect, from the zone-boundary point k = (0, 0.5, 0) to the zone-boundary point k = (0.5, 0.5, 0). The least direct gap lies at the zone-boundary point k = (0.5, 0, 0). Here k is in the reciprocal axes of the conventional cell."]}, "run_times": {"relaxation_and_ground_state": ["The learned potential PET-OMat, first guess at the structure, which DFT may not use (44 atoms): 27 s on 4 vCPUs (Intel Xeon).", "r²SCAN+U single point, 23 runs (spin-polarised): from 16 s (44 atoms, 12 k-points, light settings) to 2.1 min (44 atoms, 60 k-points) on 16 vCPUs (AMD EPYC), summing to 13 min.", "r²SCAN+U single point (44 atoms, 16 k-points, light settings): 24 s on 4 vCPUs (AMD EPYC).", "r²SCAN+U search for the lowest filling of the orbitals, 2 runs (44 atoms, spin-polarised, light settings): 93 s (6 k-points) and 4.3 min (4 k-points) on 4 vCPUs (AMD EPYC).", "r²SCAN+U relaxation (44 atoms, 16 k-points, spin-polarised, 7 steps): 55 s on 16 vCPUs (AMD EPYC).", "r²SCAN+U single point with band energies, 2 runs (44 atoms, 60 k-points, spin-polarised): 97 s (bands at 16 k-points) and 2.3 min (bands at 55 k-points) on 16 vCPUs (AMD EPYC).", "Together these used 5.2 vCPU-hours."]}}